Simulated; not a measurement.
{"formula": "Sc8RhZn2", "space_group": "C2/m", "property": "orbital make-up of the electronic states", "method": {"name": "r²SCAN, with Löwdin's projections of the states", "program": "our DFT code", "known_error": "In our tests on 61 crystals, our DFT code and VASP agreed within 0.05 eV on a centre and 1 point on a share nine times in ten, but another choice of orbitals often changes a share by 10 to 60% of itself, and typically moves a centre by 0.1 eV, or by 0.3 for an early metal's d and 0.7 for a metal's p."}, "notes": ["Our DFT code projects the states on free atoms' orbitals, made orthogonal by Löwdin's method, and our own script averages over energy, so counts and shares are approximate.", "A shell's centre is the mean energy of the middle 80% of its filled states, over all its element's atoms, and its marks are the means around their 10% and 90% points. Its count includes its share of the bonds, so a formally empty shell has one too.", "In our tests against measurement (in arXiv:1505.05245 and arXiv:2007.11150), r²SCAN put the d states of Zn and Cd 1.6 to 3.2 eV too high.", "Energies are from the Fermi level, and states are counted down to −12 eV, or −17 for Sc 3d and Zn 3d. A shell may have gaps between its marks, so its centre is a mean and needn't be a level. Weight in a distant band can pull a mark far out, and the centre too.", "Densities of states are of both spins, and are converged to about 5%, except beside narrow peaks and in dips. Those at the Fermi level are averaged over about 0.1 eV, so beside a steep edge they take in its tail.", "The rest of the states lies in shells that aren't named, such as most elements' outer s, or in no orbital, as between the atoms. Most metals' empty p shells aren't projected on, so their neighbours' counts and shares take in part of that weight.", "The d shell of Sc is wide enough to take in part of the neighbours' states, so its weight in the filled states and at the Fermi level can be too high."], "caution": "The crystal's structure or ground state is in some doubt; see the notes after the results.", "structure": {"cell": {"a": 16.065, "b": 4.827, "c": 6.351, "beta": 110.57}, "sites": [["Sc", "4i", 0.0918, 0, 0.4382], ["Sc", "4i", 0.1619, 0, 0.965], ["Sc", "4i", 0.3047, 0, 0.7022], ["Sc", "4i", 0.477, 0, 0.217], ["Rh", "2a", 0, 0, 0], ["Zn", "4i", 0.3212, 0, 0.2979]], "relaxed_in": "r²SCAN", "starting_structure": "a calculated one from the Alexandria database"}, "values": {"filled_shells": {"Sc 3d": {"electrons_per_atom": 1.9, "centre_eV": -1.47, "lower_mark_eV": -3.6, "upper_mark_eV": -0.3}, "Rh 4d": {"electrons_per_atom": 8.4, "centre_eV": -3.2, "lower_mark_eV": -3.5, "upper_mark_eV": -2.5}, "Zn 3d": {"electrons_per_atom": 9.9, "centre_eV": -7.4, "lower_mark_eV": -7.5, "upper_mark_eV": -7.3}}, "states_at_the_fermi_level_per_eV_per_atom": 0.64, "mean_states_per_eV_per_atom_in_ranges_from_the_fermi_level": {"−1.5 to 0 eV": 0.78, "−0.3 to 0 eV": 0.55, "0 to 0.3 eV": 1.05, "0 to 1.5 eV": 1.44}, "shares_at_the_fermi_level_percent": {"Sc 3d": 79, "Rh 4d": 3, "Zn 3d": 1, "the rest": 17}, "states_at_the_fermi_level_per_eV_per_atom_of_its_element": {"Sc 3d": 0.7, "Rh 4d": 0.25, "Zn 3d": 0.018}}, "ground_state": {"method": "r²SCAN", "program": "our DFT code", "energy_above_hull_meV_per_atom": 39, "magnetic_order": "ferromagnetic", "kind_of_order_is_decided_in_this_method": false}, "notes_on_the_results": {"notes": ["Within 1.5 eV of the Fermi level the density of states, per eV and atom and averaged over about 0.1 eV, is highest (1.88) at +0.95 eV. Within 1.5 eV of the Fermi level it is lowest (0.47) at −0.35 eV.", "The remaining notes are on the crystal's structure and ground state.", "The magnetic order is undecided, since the lowest states are too close to rank with confidence. DFT often gives a metal weak moments that the real one lacks, so this one's may not be real."]}, "run_times": {"this_property": ["Our DFT code, r²SCAN single point with density of states (11 atoms, 384 k-points, 2,156-point k-mesh for the density of states, spin-polarised): 2.5 min on 16 vCPUs (AMD EPYC)."]}}